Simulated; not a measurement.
{"formula": "KLi2PS4", "space_group": "I-42m", "property": "elastic stiffness", "method": {"name": "r²SCAN, from the stresses under strains of about 1% with the atoms relaxed, at 0 K", "program": "dft", "known_error": "In our tests of r²SCAN on semiconductors and insulators without moments, the bulk modulus was typically 6% from the measured one (167 crystals), and the shear modulus 4%, mostly too high (57)."}, "notes": ["The constants are the independent ones, in Voigt's notation, with x along a and y in the plane of a and b.", "The first three moduli are a polycrystal's, as Hill's means of Reuss's and Voigt's bounds, and they give the sound speeds and the Debye temperature. The hydrostatic bulk modulus is a single crystal's, in the limit of zero pressure. The minimum conductivity is Cahill's estimate of what vibrations alone would carry in the same solid fully disordered, at high temperature, and isn't the crystal's.", "An elastically stable crystal can still have unstable vibrations.", "The remaining notes are on the crystal's structure and ground state.", "The gap in r²SCAN is typically 20 to 30% too narrow, by our tests."], "structure": {"cell": {"a": 6.496, "c": 8.127}, "sites": [["K", "2a", 0, 0, 0], ["Li", "4d", 0, 0.5, 0.25], ["P", "2b", 0, 0, 0.5], ["S", "8i", 0.1833, 0.1833, 0.3557]], "relaxed_in": "r²SCAN", "starting_structure": "a calculated one, made by putting other elements into a structure from the Materials Project or the Crystallography Open Database and relaxing it with the learned potential PET-OMat"}, "values": {"bulk_modulus_GPa": 31.5, "shear_modulus_GPa": 18.3, "young_modulus_GPa": 45.9, "poisson_ratio": 0.26, "elastically_stable": true, "elastic_constants_GPa": {"C11": 61.3, "C12": 26.5, "C13": 19.6, "C33": 39.1, "C44": 18.5, "C66": 24.5}, "density_g_per_cm3": 2.06, "hydrostatic_bulk_modulus_GPa": 30.4, "bulk_modulus_bounds_GPa": [30.4, 32.6], "shear_modulus_bounds_GPa": [17.8, 18.7], "universal_anisotropy_index": 0.32, "bulk_over_shear_modulus": 1.73, "young_moduli_along_x_y_z_GPa": [46.1, 46.1, 30.3], "linear_compressibilities_along_x_y_z_per_TPa": [7.32, 7.32, 18.2], "longitudinal_sound_speed_km_per_s": 5.21, "transverse_sound_speed_km_per_s": 2.98, "mean_sound_speed_km_per_s": 3.31, "debye_temperature_K": 355, "minimum_lattice_thermal_conductivity_W_per_m_K": 0.81}, "ground_state": {"method": "r²SCAN", "program": "dft", "energy_above_hull_meV_per_atom": 0, "magnetic_order": "none"}, "run_times": {"this_property": ["r²SCAN relaxation in a fixed cell for the elastic constants, 2 runs (8 atoms, 5×5×5 k-mesh, 5 steps): 8 to 11 s each on 16 vCPUs (Intel Xeon).", "r²SCAN relaxation in a fixed cell for the elastic constants, 3 runs (8 atoms, 5×5×5 k-mesh): from 9 s (1 step) to 31 s (5 steps) on 4 vCPUs (Intel Xeon), summing to 58 s.", "Together these used 8.9 vCPU-minutes."]}}